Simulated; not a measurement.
{"formula": "Ge2S3", "space_group": "Pnma", "property": "relaxed structure and formation energy", "method": {"name": "r²SCAN+rVV10", "program": "dft", "known_error": "On crystals of molecules or chains in our tests, it missed measured formation enthalpies by 0.07 eV per atom and volumes by 3% on average. Its competing phases and elements may have used one too. Put on one zero, their energies agreed within 0.13 meV per atom in nine of ten, but about one magnetic run in fifty ended in another state."}, "notes": ["A learned potential took the relaxation's first steps, and DFT finished it. No distortion of lower symmetry was looked for, except any that an order of spins or orbitals brings, so the crystal may be unstable against one.", "The hull is built from a list of measured and predicted phases of these elements, in the same method. Most of those were relaxed by a learned potential and then loosely by DFT, which in a few left the potential's cell as it was.", "A label such as Ge1 counts that element's sites, in the structure's order.", "The formation energy is relative to diamond Ge and orthorhombic S₈.", "Our list of phases has no other structure of this formula, so none was compared."], "caution": "Some of these results are doubtful; see the notes after them.", "structure": {"cell": {"a": 8.741, "b": 3.472, "c": 13.639}, "sites": [["Ge", "4c", 0.0546, 0.25, 0.1631], ["Ge", "4c", 0.1523, 0.25, 0.5518], ["S", "4c", 0.025, 0.25, 0.3962], ["S", "4c", 0.1759, 0.25, -0.0011], ["S", "4c", 0.2664, 0.25, 0.709]], "relaxed_in": "r²SCAN+rVV10", "before_relaxation": {"source": "a guess, made by putting other elements into another crystal's structure, and relaxing or resizing it with learned potentials", "space_group": "Pnma", "cell": {"a": 8.979, "b": 3.464, "c": 14.128}, "sites": [["Ge", "4c", 0.0671, 0.25, 0.1577], ["Ge", "4c", 0.1457, 0.25, 0.5508], ["S", "4c", 0.0267, 0.25, 0.3988], ["S", "4c", 0.1825, 0.25, 0.0016], ["S", "4c", 0.2609, 0.25, 0.7038]]}}, "values": {"formation_energy_eV_per_atom": -0.276, "energy_above_hull_meV_per_atom": 83, "cohesive_energy_eV_per_atom": 3.75, "band_gap_eV": 0.53, "gap_is_direct": false, "least_direct_gap_eV": 0.66, "density_g_per_cm3": 3.87, "volume_Å3_per_atom": 20.7, "magnetic_order": "none", "dimensions_of_bonding": 1, "is_polar": false, "nearest_neighbours_Å": {"Ge–S": 2.37}, "neighbours": {"Ge1": "3 S (2 at 2.42 and 1 at 2.48 Å) [GeS₃ trigonal pyramid]", "Ge2": "6 S at 2.37 to 2.43 Å [GeS₆ octahedron]", "S1": "3 Ge (1 at 2.40 and 2 at 2.43 Å)", "S2": "3 Ge (2 at 2.41 and 1 at 2.48 Å)", "S3": "3 Ge (1 at 2.37 and 2 at 2.42 Å)"}, "shortest_distances_of_other_pairs_Å": {"Ge–Ge": 3.45}, "lowest_mixture_of_other_formulas": [{"formula": "GeS2", "space_group": "I-42d", "share_of_atoms": 0.9, "formation_energy_eV_per_atom": -0.399, "structure_is_from": "the Materials Project"}, {"formula": "Ge", "share_of_atoms": 0.1}], "energy_above_that_mixture_meV_per_atom": 83}, "notes_on_the_results": {"notes": ["With a gap as narrow as this crystal's, r²SCAN+rVV10 can put the wrong valley lowest, as it does in Ge.", "Through its 3 S, Ge1 shares edges with 2 Ge, and corners with 2 Ge (Ge–S–Ge 92°). Through its 6 S, Ge2 shares edges with 6 Ge.", "The strongest bonds, judged by their lengths, form chains, and the shortest contact between those is Ge–S at 3.19 Å.", "No moments survive from a start with parallel spins.", "The band gap is indirect, from a point near k = (0.17, 0, 0) to the zone-boundary point k = (0, 0.5, 0.5). The least direct gap lies at a point near k = (0.25, 0, 0). Here k is in the reciprocal axes of the conventional cell.", "At its size, the gap in r²SCAN+rVV10 is typically 20 to 40% too narrow, by our tests, and can be under half the real one."]}, "run_times": {"relaxation_and_ground_state": ["The learned potential PET-MAD, first guess at the structure, which DFT may not use (20 atoms): 11 s on 4 vCPUs (Intel Xeon).", "r²SCAN+rVV10 single point (20 atoms, 20 k-points, spin-polarised): 12 s on 4 vCPUs (AMD EPYC).", "r²SCAN+rVV10 relaxation, 2 runs (20 atoms): 12 s (96 k-points, 2 steps) and 14 s (42 k-points, 9 steps) on 16 vCPUs (AMD EPYC).", "r²SCAN+rVV10 single point with band energies, 3 runs (20 atoms, 60 k-points): from 7 s (bands at 7 k-points) to 15 s (bands at 85 k-points) on 16 vCPUs (AMD EPYC), summing to 31 s.", "Together these used 17 vCPU-minutes."]}}